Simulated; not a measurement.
{"formula": "Nb3Br7Cl", "space_group": "P3m1", "property": "electric field gradients and quadrupole couplings", "method": {"name": "r²SCAN+rVV10", "program": "dft", "known_error": "In our tests on 74 crystals, none a known magnet or with a U, 83 quadrupole couplings lay typically 10% from the measured ones, but small ones can be far off, and in four salts with nearly degenerate d orbitals Fe's Mössbauer splittings were mostly 1.6 to 3 times too large."}, "notes": ["The gradients are for atoms at rest. Vzz is the tensor's principal value of largest size. A coupling is the size of eQVzz/h, for the isotope's tabulated quadrupole moment Q (Stone, IAEA, INDC(NDS)-0833, 2021). A site's number counts its element's sites in the structure's order.", "The gradients are those of the magnetic state, whose order, uneven filling of the orbitals or slight distortion can give a site a gradient or an asymmetry that the structure's symmetry forbids. Where it makes a site's atoms differ, the largest is given. An NQR line leaves out the hyperfine field of that order, which would split it.", "The remaining notes are on the crystal's structure and ground state.", "r²SCAN+rVV10 can choose the wrong magnetic order, or give one to a crystal that really has none."], "caution": "Some of these results are doubtful; see the notes after them.", "values": {"sites": {"Nb": {"Vzz_1e21_V_per_m2": -2.74, "asymmetry": 0.72, "isotope": "93Nb", "quadrupole_coupling_size_MHz": 21.2, "highest_NQR_line_MHz": 3.38}, "Br1": {"Vzz_1e21_V_per_m2": -9.92, "asymmetry": 0.0, "isotope": "79Br", "quadrupole_coupling_size_MHz": 74.0, "highest_NQR_line_MHz": 37.0}, "Br2": {"Vzz_1e21_V_per_m2": -20.2, "asymmetry": 0.37, "isotope": "79Br", "quadrupole_coupling_size_MHz": 151, "highest_NQR_line_MHz": 77.2}, "Br3": {"Vzz_1e21_V_per_m2": -19.4, "asymmetry": 0.87, "isotope": "79Br", "quadrupole_coupling_size_MHz": 145, "highest_NQR_line_MHz": 81.1}, "Cl": {"Vzz_1e21_V_per_m2": 1.65, "asymmetry": 0.0, "Vzz_axis": "along c", "isotope": "35Cl", "quadrupole_coupling_size_MHz": 3.25, "highest_NQR_line_MHz": 1.63}}}, "structure": {"cell": {"a": 7.052, "c": 6.479}, "sites": [["Nb", "3d", 0.199, 0.801, 0], ["Br", "1a", 0, 0, 0.2167], ["Br", "3d", 0.5007, 0.4993, 0.2709], ["Br", "3d", 0.8309, 0.1691, 0.7745], ["Cl", "1b", "1/3", "2/3", 0.721]], "relaxed_in": "r²SCAN+rVV10", "starting_structure": "a calculated one from the Alexandria database"}, "ground_state": {"method": "r²SCAN+rVV10", "program": "dft", "energy_above_hull_meV_per_atom": 5, "magnetic_order": "antiferromagnetic"}, "notes_on_the_results": {"notes": ["By Löwdin's projections, Cl's p orbital along the axis of Vzz holds 1.70 electrons, and the two across it 1.72 each on average. These counts move charge from anions to cations, so they compare only between sites with like neighbours, and to about 0.03 electron. In our tests an imbalance of under 0.2 electron followed the gradient poorly.", "Where the asymmetry is near 1, Vzz's sign and axis say little.", "The remaining notes are on the crystal's structure and ground state.", "Where a spin is spread over several atoms, as here, the gap in r²SCAN+rVV10 was typically about half of HSE06's in our tests."]}, "run_times": {"this_property": ["r²SCAN+rVV10 single point with electric field gradients (22 atoms, 81 k-points, spin-polarised): 40 s on 16 vCPUs (Intel Xeon).", "r²SCAN+rVV10 single point (22 atoms, 81 k-points, spin-polarised): 48 s on 16 vCPUs (Intel Xeon).", "Together these used 23 vCPU-minutes."]}}